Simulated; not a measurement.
{"formula": "Ti2Zn2Sn", "space_group": "Cmmm", "property": "Mössbauer parameters", "of": {"nucleus": "119Sn"}, "method": {"name": "r²SCAN", "program": "dft", "known_error": "In our tests its isomer shifts missed 27 measured ones by 0.12 mm/s on average, and its splittings were typically a quarter off, and too large for tin(II)."}, "notes": ["The parameters are for atoms at rest. Velocities are for the γ ray of 23.87 keV. The splitting has the sign of eQVzz, for the excited level's tabulated quadrupole moment Q of −132 mb (Stone, IAEA, INDC(NDS)-0833, 2021).", "The hyperfine field rests on the calculated magnetic order, leaves out its orbital and dipolar parts, and isn't given as a value. At Sb in Pd₂MnSb it was 15% too large (Phys. Rev. C 13, OSTI 7362589).", "The isomer shift is against CaSnO₃ or SnO₂, from the density at the nucleus by a straight line that is fitted to the measured shifts of 27 sites. How well it ranks similar crystals hasn't been tested.", "Spin–orbit coupling is left out, which can move the gradients at and beside Sn. In our tests it moved some heavy elements' by next to nothing, and Bi's in Bi₂Se₃ by over half.", "The gradients are those of the magnetic state, whose order, uneven filling of the orbitals or slight distortion can give a site a gradient or an asymmetry that the structure's symmetry forbids.", "Where the asymmetry is near 1, the signs and Vzz's axis say little."], "caution": "The crystal's structure or ground state is in some doubt; see the notes after the results.", "values": {"sites": {"Sn": {"isomer_shift_mm_per_s": 1.59, "quadrupole_splitting_mm_per_s": -1.2, "Vzz_1e21_V_per_m2": 12.8, "asymmetry": 0.91, "Vzz_axis": "along c", "contact_hyperfine_field_T": null}}}, "structure": {"cell": {"a": 4.199, "b": 13.03, "c": 3.022}, "sites": [["Ti", "4i", 0, 0.1164, 0], ["Zn", "4j", 0, 0.2956, 0.5], ["Sn", "2c", 0.5, 0, 0.5]], "relaxed_in": "r²SCAN", "starting_structure": "a calculated one from the Alexandria database"}, "ground_state": {"method": "r²SCAN", "program": "dft", "energy_above_hull_meV_per_atom": 79, "magnetic_order": "antiferromagnetic", "kind_of_order_is_decided_in_this_method": false}, "notes_on_the_results": {"notes": ["At Sn the calculation gives a contact hyperfine field of zero.", "By Löwdin's projections, Sn's valence shell holds 1.43 s and 3.37 p electrons, of which the p orbital along the axis of Vzz holds 0.94 electrons, and the two across it 1.22 each on average. These counts move charge from anions to cations, so they compare only between sites with like neighbours, and to about 0.03 electron. In our tests such counts followed large changes of a gradient, but not always those of about 10%. In a few test crystals an s electron was worth about +3.6 mm/s of shift, and a p electron −0.4.", "The remaining notes are on the crystal's structure and ground state.", "The magnetic order is undecided, since the lowest states are too close to rank with confidence. DFT often gives a metal weak moments that the real one lacks, so this one's may not be real."]}, "run_times": {"this_property": ["r²SCAN single point with electric field gradients, 2 runs (10 atoms, spin-polarised): 50 s (1,144 k-points) and 99 s (2,268 k-points) on 16 vCPUs (AMD EPYC).", "r²SCAN single point (10 atoms, 528 k-points, spin-polarised): 40 s on 16 vCPUs (Intel Xeon).", "Together these used 50 vCPU-minutes."]}}